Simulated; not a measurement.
{"formula": "K2Zn(H2P2O7)2·2H2O", "space_group": "P-1", "property": "point defect", "of": {"defect": "O vacancy", "site": ["O", "2i", 0.0487, 0.2084, 0.7657]}, "method": {"name": "r²SCAN supercell at one k-point, searched from several starting structures in PBEsol, corrected for its size, and set against HSE06's band edges", "program": "VASP 6.6.1, with our DFT code for the band edges and the permittivity, and pydefect 0.10.1 for the correction", "known_error": "Seven anion vacancies' levels were 0.6 eV from measured ones on average; formation energies were 0.5 eV off for Schottky and Frenkel pairs, nearly all in halides, and a like calculation of neutral oxygen vacancies was 0.8 eV off."}, "notes": ["The remaining notes are on the crystal's structure and ground state.", "The gap in r²SCAN is typically 20 to 30% too narrow, by our tests."], "caution": "Some of these results are doubtful; see the notes after them.", "structure": {"cell": {"a": 6.835, "b": 7.364, "c": 7.549, "alpha": 80.39, "beta": 72.46, "gamma": 82.96}, "sites": [["K", "2i", 0.3898, 0.7611, 0.2008], ["Zn", "1a", 0, 0, 0], ["H", "2i", 0.113, 0.3133, 0.7837], ["H", "2i", 0.1278, 0.1747, 0.642], ["H", "2i", 0.2508, 0.4529, 0.0315], ["H", "2i", 0.4477, 0.2259, 0.4266], ["P", "2i", 0.179, 0.2232, 0.2539], ["P", "2i", 0.2502, 0.6873, 0.7409], ["O", "2i", 0.0487, 0.2084, 0.7657], ["O", "2i", 0.0626, 0.7345, 0.6484], ["O", "2i", 0.2079, 0.1046, 0.1027], ["O", "2i", 0.2432, 0.8242, 0.8697], ["O", "2i", 0.2417, 0.488, 0.8317], ["O", "2i", 0.2661, 0.1433, 0.413], ["O", "2i", 0.2671, 0.4153, 0.1639], ["O", "2i", 0.4343, 0.7099, 0.5591]], "relaxed_in": "r²SCAN", "starting_structure": "a measured one from the Crystallography Open Database"}, "values": {"host_band_gap_eV": 7.13, "stable_charges": [2, 0], "further_charges_may_be_stable": true, "transition_levels": [{"charges": "+2/0", "above_valence_band_eV": 2.78, "below_conduction_band_eV": 4.35}], "formation_energy_with_fermi_level_at_valence_band_top_eV": {"+2": -3.89, "0": 1.68}, "formation_energy_with_fermi_level_in_mid_gap_eV": 1.68, "growth_for_these_energies": {"favours_the_defect": "most", "chemical_potentials_from_elements_at_0_K_eV": {"O": -1.86}, "in_equilibrium_with": ["H₂ gas at 1000 K and 1 bar", "solid K(H₃PO₄)(H₂PO₄) from the Materials Project", "solid KZn₂(HPO₄)(PO₄) from the Materials Project", "solid Zn₂P₂O₇ from the Materials Project", "solid KH₂PO₄ from the Materials Project"]}, "opposite_growth": {"chemical_potentials_from_elements_at_0_K_eV": {"O": -1.1}, "in_equilibrium_with": ["O₂ gas at 1000 K and 1 bar"], "adds_to_formation_energy_eV": 0.76}}, "ground_state": {"method": "r²SCAN", "program": "our DFT code", "energy_above_hull_meV_per_atom": 0, "magnetic_order": "none"}, "notes_on_the_results": {"notes": ["Charges from +2 to 0 were calculated, in a supercell of 93 atoms whose images lie 9.6 Å apart. There, at one mean-value k-point, away from Γ, VASP relaxed ten defect structures with PBEsol, and then, with r²SCAN, the best at each charge that the defect held. A relaxation stops, often at its first step in the second functional, once it is predicted to gain under 4 meV more in the first or 8 meV in the second, and that gain is counted. One that runs out of steps may have up to 50 meV left. The size correction (after Kumagai and Oba) uses a static permittivity of 5.1 to 6.6 by axis. Of two sites it is on the one that is lowest at a charge of +2, by 2.33 eV in PBEsol. Its other charges were started only there, and on another site its levels may differ. Of the eight sites that O has, only three were calculated.", "Aligned by the mean electrostatic potential, HSE06's valence-band top lies 0.93 eV below r²SCAN's, and its conduction-band bottom 0.36 eV above r²SCAN's, whose gap is 5.84 eV with the supercell's settings. Unless it is said below, a deep level stays put while those edges move, so its depth changes by that edge's shift.", "The level (+2/0) takes more than one electron at once (negative U), and there the charge +1 lies 2.33 eV higher.", "At a charge of +2, one H atom nearby moves 2.1 Å away from the site, and then has 1 O at 0.98 Å, while one other H atom moves 1.0 Å away from the site. At a charge of 0, its 2 nearest H (at first 0.98 Å away) move about 0.55 Å inwards.", "It didn't settle on every site, so a lower one may have been missed. No run was made at a negative charge, since the search stops where PBEsol shows no level of the defect's own for more electrons, so such a state isn't ruled out.", "With the Fermi level at the valence-band top, the formation energy is 1.22 eV at a charge of +1. By these runs that charge is never stable.", "H₂ and O₂ are taken as no richer than at 1000 K and 1 bar, and all else is at 0 K. With the Fermi level less than 1.94 eV above the valence-band top its energy is below zero, so it would form until it had pushed the Fermi level back.", "Only the nearest neighbours are listed, so longer bonds may be left out. HSE06 often makes so wide a gap too narrow, by a few tenths of an eV or, in the widest, by over 2 eV, so levels may lie further from one edge or both than is given, and one just inside the true gap may be missed. The edges' error also passes into the formation energies of charged states, and of those with a shallow or localised carrier."]}, "run_times": {"this_property": ["Our DFT code, r²SCAN single point (31 atoms, 36 k-points): 9 s on 16 vCPUs (AMD EPYC).", "Our DFT code, HSE06 single point with band energies (31 atoms, 3×3×3 k-mesh, bands at 1 k-point): 2.9 min on 16 vCPUs (AMD EPYC).", "Our DFT code, r²SCAN single point with band energies (31 atoms, 60 k-points, bands at 4 k-points): 11 s on 16 vCPUs (AMD EPYC).", "Our DFT code, r²SCAN DFPT Γ-point phonons, permittivity and Born charges with their ground state (31 atoms, 36 k-points, further k-points of its own for the field's response): 97 s on 16 vCPUs (AMD EPYC).", "pydefect, finite-size charge corrections, 7 runs: 2 to 3 s each on 4 vCPUs, summing to 16 s.", "Its runs, timed or not, include those on the perfect crystal, and any on an element, but not those behind its hull of competing phases."]}}